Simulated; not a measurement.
{"formula": "RbSbSeS", "space_group": "P-1", "property": "refractive index and optical absorption", "method": {"name": "r²SCAN+rVV10 by independent particles, moved to HSE06's gap, without excitons, local fields, phonons or spin–orbit coupling", "program": "dft", "known_error": "In our tests on 54 crystals with direct gaps over 1.2 eV, it missed the refractive index measured below the gap by 3% on average, while Abbe numbers were about a quarter too high, and absorption near the edge was often only half the measured."}, "notes": ["If p, d or f levels of Sb form a band edge, spin–orbit coupling mixes them, which can brighten a weak or forbidden transition, though not one that parity forbids, and can shrink the spread between polarisations.", "The onsets share the error of HSE06's gap. In our tests on 150 semiconductors to which it gave 1 to 4 eV, HSE06 missed the measured gap by 0.3 eV on average, and was up to about 1 eV too narrow in ionic ones.", "Coordinates of k are in the reciprocal axes of the conventional cell.", "The remaining notes are on the crystal's structure and ground state.", "The gap in r²SCAN+rVV10 is typically 20 to 30% too narrow, by our tests."], "caution": "Some of these results are doubtful; see the notes after them.", "structure": {"cell": {"a": 6.501, "b": 6.821, "c": 7.033, "alpha": 113.93, "beta": 106.69, "gamma": 93.77}, "sites": [["Rb", "2i", 0.1568, 0.3606, 0.2485], ["Sb", "2i", 0.4187, 0.0926, 0.7688], ["Se", "2i", 0.2109, 0.8839, 0.2957], ["S", "2i", 0.3582, 0.7423, 0.7781]], "relaxed_in": "r²SCAN+rVV10", "starting_structure": "a calculated one from the Open Quantum Materials Database"}, "values": {"refractive_index_at_long_wavelengths": 2.42, "electronic_permittivity": 5.85, "refractive_index_at_589_nm": 2.71, "refractive_index_at_589_nm_by_polarisation": {"at 22° from b": 2.22, "at 24° from a": 2.65, "at 14° from c": 3.18}, "birefringence_at_long_wavelengths": 0.647, "birefringence_at_589_nm": 0.954, "abbe_number": null, "onset_of_direct_absorption_at_1_per_μm_eV": 2.36, "onset_above_band_gap_eV": 0.13, "onset_of_direct_absorption_at_10_per_μm_eV": 2.83, "direct_absorption_at_589_nm_per_μm": 0, "efficiency_of_an_ideal_solar_cell_0.5_μm_thick_by_direct_absorption_percent": 14.0}, "ground_state": {"method": "r²SCAN+rVV10", "program": "dft", "energy_above_hull_meV_per_atom": 17, "magnetic_order": "none"}, "notes_on_the_results": {"notes": ["Every transition is moved up by 0.48 eV, which makes the least direct gap 2.33 eV, as in HSE06. The band gap in HSE06 is 2.22 eV, and without phonons nothing is absorbed between the two.", "The transition across r²SCAN+rVV10's least direct gap, at a point near k = (0.47, −0.53, 0.19), is weak: its Kane energy 2|p|²/m is 0.53 eV, as a mean over polarisations. The first transition at that point whose mean Kane energy is 1 eV or more lies 0.51 eV higher.", "Some polarisation reaches 1 per μm at 2.33 eV, and at 2.72 eV all of them do, a spread of 0.39 eV. The first polarisation lies at 36° from c and the last at 46° from b, 87° apart.", "Up to 9 eV, the mean ε₂, smoothed by 0.1 eV, has peaks of 8.0 at 3.5 eV, 8.2 at 4.9 eV and 6.2 at 6.1 eV.", "The mean index rises by 0.3589 from 656 to 486 nm, for an Abbe number of 4.8, which doesn't count, since the crystal absorbs at or near those wavelengths.", "Sunlight (AM1.5G) offers 10.2 mA/cm² above the band gap of 2.22 eV, of which a film 500 nm thick on a mirror, with no reflection at its front, absorbs 8.0 by direct transitions. With only the radiative loss of a perfect absorber with that gap, a film's efficiency would be 14.0%.", "Spin–orbit coupling, which is left out, narrows the least direct gap by 0.07 eV, and may move the onsets by as much."]}, "run_times": {"this_property": ["HSE06 single point with band energies (8 atoms, 48 k-points, bands at 7 k-points): 12 s on 16 vCPUs (AMD EPYC).", "r²SCAN+rVV10 single point with independent-particle optics (8 atoms, 64 k-points, 93 bands, k·p interpolation between the k-points): 61 s on 4 vCPUs (Intel Xeon).", "r²SCAN+rVV10 single point with independent-particle optics (8 atoms, 64 k-points, 1 k-point for the optics, 17 empty bands): 37 s on 4 vCPUs (Intel Xeon).", "Together these used 9.7 vCPU-minutes."]}}